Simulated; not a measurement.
{"formula": "Ta4Nb3Pd", "space_group": "P4/mmm", "property": "plasma frequency and Fermi velocity", "method": {"name": "r²SCAN", "program": "The DFT code and BoltzTraP2 26.3.1", "known_error": "In our tests on 28 metals, its plasma frequencies missed the measured ones by 13% in the median and were mostly too high, most of all in the magnets Fe and FeSn, at 1.7 and 2.6 times the measured."}, "notes": ["BoltzTraP2 interpolated the bands from 360 irreducible k-points. The sums over the Fermi surface are at 300 K, without spin–orbit coupling. The plasma frequency is Drude's, unscreened. All electrons are taken to have one mean free path λ, which isn't calculated. Correlations that make electrons heavier are left out."], "structure": {"cell": {"a": 3.301, "c": 12.944}, "sites": [["Ta", "2g", 0, 0, 0.1296], ["Ta", "2g", 0, 0, 0.3764], ["Nb", "1c", 0.5, 0.5, 0], ["Nb", "2h", 0.5, 0.5, 0.2552], ["Pd", "1d", 0.5, 0.5, 0.5]], "relaxed_in": "r²SCAN", "starting_structure": "a calculated one from the Alexandria database"}, "values": {"plasma_frequency_eV": 5.69, "rms_fermi_velocity_1e5_m_per_s": 4.91, "resistivity_times_mean_free_path_1e-16_ohm_m2": 8.0, "lowest_plasma_frequency_eV": 4.41, "highest_plasma_frequency_eV": 6.23, "resistivity_times_mean_free_path_along_best_axis_1e-16_ohm_m2": 6.58, "resistivity_times_mean_free_path_along_worst_axis_1e-16_ohm_m2": 14.1}, "ground_state": {"method": "r²SCAN", "program": "dft", "energy_above_hull_meV_per_atom": 50, "magnetic_order": "none"}, "notes_on_the_results": {"notes": ["The plasma frequency is 6.23 eV in the ab plane and 4.41 along c, with a root mean square of 5.69. On their own k-mesh, these sums have 0.91 states per eV and atom at the Fermi level.", "The resistivity times λ is 6.58 × 10⁻¹⁶ Ω m² in the ab plane and 14.1 along c, with a harmonic mean of 8.00."]}, "run_times": {"this_property": ["r²SCAN single point with band energies, 2 runs (8 atoms, 288 k-points): 16 s (bands at 70 k-points) and 25 s (bands at 156 k-points) on 4 vCPUs (AMD EPYC).", "r²SCAN single point with band energies, 3 runs (8 atoms, 288 k-points): from 10 s (bands at 360 k-points) to 16 s (bands at 320 k-points) on 16 vCPUs (AMD EPYC), summing to 39 s.", "BoltzTraP2, band interpolation and Boltzmann transport, 3 runs (8 atoms, 10 bands): from 5 s (70 irreducible k-points) to 6 s (360 irreducible k-points) on 4 vCPUs (AMD EPYC), summing to 16 s.", "Together these used 14 vCPU-minutes."]}}